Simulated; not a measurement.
{"formula": "Si(SO4)2", "space_group": "C2/m", "property": "effective masses", "method": {"name": "r²SCAN+rVV10 without spin–orbit coupling or phonons, as the bare bands' conductivity masses, averaged over each edge's carriers at 300 K", "program": "The DFT code and BoltzTraP2 26.3.1", "known_error": "We have no test on bands as narrow as its holes', whose masses depend strongly on the functional, and whose real carriers often hop as small polarons, while in our tests the electrons' masses of 12 semiconductors were 8% off HSE06's."}, "notes": ["A carrier's mass is the harmonic mean over directions.", "The distance to the next band is the least at one k-point, among the states within 0.1 eV of the edge.", "Coordinates of k are in the reciprocal axes of the conventional cell.", "The remaining notes are on the crystal's structure and ground state.", "The gap in r²SCAN+rVV10 is typically 20 to 30% too narrow, by our tests."], "caution": "The crystal's structure or ground state is in some doubt; see the notes after the results.", "values": {"electron_mass_mₑ": 0.69, "electron_masses_by_direction_mₑ": {"at 21° from c": 0.48, "along [101]": 0.78, "along b": 0.99}, "electron_density_of_states_mass_mₑ": 0.7, "effective_density_of_conduction_states_at_300_K_per_cm3": 1.5e+19, "conduction_bottom_at": "Γ", "distance_to_the_next_conduction_band_eV": 2.42, "hole_mass_mₑ": 3.7, "hole_masses_by_direction_mₑ": {"at 6° from the normal to the ab plane": 1.8, "at 6° from a": 6.2, "along b": 13}, "hole_density_of_states_mass_mₑ": 4.4, "effective_density_of_valence_states_at_300_K_per_cm3": 2.3e+20, "valence_top_at": "zone-boundary point k = (0, 0, 0.5)", "distance_to_the_next_valence_band_eV": 0.03}, "structure": {"cell": {"a": 8.756, "b": 6.89, "c": 4.324, "beta": 96.12}, "sites": [["Si", "2a", 0, 0, 0], ["S", "4i", 0.1969, 0, 0.65], ["O", "4i", 0.1589, 0, 0.3065], ["O", "4i", 0.357, 0, 0.7303], ["O", "8j", 0.1071, 0.1643, 0.7921]], "relaxed_in": "r²SCAN+rVV10", "starting_structure": "a calculated one from the Alexandria database"}, "ground_state": {"method": "r²SCAN+rVV10", "program": "dft", "energy_above_hull_meV_per_atom": 96, "magnetic_order": "none"}, "notes_on_the_results": {"notes": ["The remaining notes are on the crystal's structure and ground state.", "The crystal's relaxation moved far from the starting structure.", "The crystal lies 96 meV per atom above another structure of this formula, one from our own calculations in space group R-3, whose strongest bonds, judged by their lengths, form layers."]}, "run_times": {"this_property": ["r²SCAN+rVV10 single point with band energies, 5 runs (11 atoms, 64 k-points): from 7 s (bands at 116 k-points) to 10 s (bands at 320 k-points) on 16 vCPUs (AMD EPYC), summing to 42 s.", "BoltzTraP2, band interpolation and Boltzmann transport (11 atoms, 4 bands, 630 irreducible k-points): 10 s on 4 vCPUs (AMD EPYC).", "Together these used 12 vCPU-minutes."]}}